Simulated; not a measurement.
{"formula": "In2O3", "space_group": "Pbcn", "property": "shifts of the vibrations at Γ with pressure", "method": {"name": "harmonic modes at Γ, from force constants by perturbation theory in r²SCAN, in cells with 2% less and more volume, with the shape and atoms relaxed", "program": "The DFT code, with our own scripts for the modes and their slopes", "known_error": "In our tests on 14 insulators without moments, half of 62 measured slopes, all under 10 cm⁻¹ per GPa, were met within 0.4, and nine in ten within 1.1."}, "notes": ["A Grüneisen parameter is −d ln ν/d ln V, and a slope is that times the frequency over the bulk modulus, both at zero pressure and 0 K.", "In our tests, two codes' Grüneisen parameters differed by up to 0.15 for lines above 170 cm⁻¹, and mostly by up to 0.4 for those from 90 to 150, and none under 90 was compared. For a line near 90 cm⁻¹ that pressure softens fast, they were −5.9 and −4.4.", "Polar modes are taken at their transverse frequencies.", "The remaining notes are on the crystal's structure and ground state.", "The gap of an oxide of Zn, Cd, In or tetravalent Sn in r²SCAN is often half the real one."], "caution": "The crystal's structure or ground state is in some doubt; see the notes after the results.", "structure": {"cell": {"a": 7.974, "b": 5.516, "c": 5.611}, "sites": [["In", "8d", 0.1146, 0.2475, 0.0288], ["O", "4c", 0, 0.9573, 0.25], ["O", "8d", 0.1508, 0.3903, 0.3955]], "relaxed_in": "r²SCAN", "starting_structure": "a calculated one from the Materials Project"}, "values": {"highest_mode_slope_cm-1_per_GPa": 4.8, "highest_mode_gruneisen_parameter": 1.41, "least_gruneisen_parameter_of_modes_from_50_cm-1": 0.1, "modes": [{"frequency_cm-1": 96, "symmetry": "B3u", "allowed_in": "infrared", "gruneisen_parameter": 0.1, "slope_cm-1_per_GPa": 0.0, "kinetic_energy_and_motion": "In 87%"}, {"frequency_cm-1": 106, "symmetry": "B1u", "allowed_in": "infrared", "gruneisen_parameter": 0.8, "slope_cm-1_per_GPa": 0.4, "kinetic_energy_and_motion": "In 92%"}, {"frequency_cm-1": 109, "symmetry": "B1g", "allowed_in": "Raman", "gruneisen_parameter": 0.7, "slope_cm-1_per_GPa": 0.4, "kinetic_energy_and_motion": "In 93%"}, {"frequency_cm-1": 114, "symmetry": "Au", "allowed_in": "neither Raman nor infrared", "gruneisen_parameter": 0.2, "slope_cm-1_per_GPa": 0.1, "kinetic_energy_and_motion": "In 89%"}, {"frequency_cm-1": 121, "symmetry": "B3g", "allowed_in": "Raman", "gruneisen_parameter": 0.5, "slope_cm-1_per_GPa": 0.3, "kinetic_energy_and_motion": "In 95%"}, {"frequency_cm-1": 124, "symmetry": "Au", "allowed_in": "neither Raman nor infrared", "gruneisen_parameter": 0.9, "slope_cm-1_per_GPa": 0.6, "kinetic_energy_and_motion": "In 96%"}, {"frequency_cm-1": 136, "symmetry": "Ag", "allowed_in": "Raman", "gruneisen_parameter": 0.7, "slope_cm-1_per_GPa": 0.5, "kinetic_energy_and_motion": "In 97%"}, {"frequency_cm-1": 148, "symmetry": "B3g", "allowed_in": "Raman", "gruneisen_parameter": 0.7, "slope_cm-1_per_GPa": 0.6, "kinetic_energy_and_motion": "In 95%"}, {"frequency_cm-1": 159, "symmetry": "B2g", "allowed_in": "Raman", "gruneisen_parameter": 1.0, "slope_cm-1_per_GPa": 0.8, "kinetic_energy_and_motion": "In 97%"}, {"frequency_cm-1": 161, "symmetry": "B2u", "allowed_in": "infrared", "gruneisen_parameter": 1.6, "slope_cm-1_per_GPa": 1.4, "kinetic_energy_and_motion": "In 97%"}, {"frequency_cm-1": 167, "symmetry": "B1g", "allowed_in": "Raman", "gruneisen_parameter": 1.4, "slope_cm-1_per_GPa": 1.2, "kinetic_energy_and_motion": "In 96%"}, {"frequency_cm-1": 170, "symmetry": "B1u", "allowed_in": "infrared", "gruneisen_parameter": 0.92, "slope_cm-1_per_GPa": 0.9, "kinetic_energy_and_motion": "In 81%, O 19%"}, {"frequency_cm-1": 171, "symmetry": "Ag", "allowed_in": "Raman", "gruneisen_parameter": 1.11, "slope_cm-1_per_GPa": 1.0, "kinetic_energy_and_motion": "In 93%"}, {"frequency_cm-1": 179, "symmetry": "B3u", "allowed_in": "infrared", "gruneisen_parameter": 1.62, "slope_cm-1_per_GPa": 1.6, "kinetic_energy_and_motion": "In 98%"}, {"frequency_cm-1": 180, "symmetry": "B3g", "allowed_in": "Raman", "gruneisen_parameter": 1.52, "slope_cm-1_per_GPa": 1.5, "kinetic_energy_and_motion": "In 98%"}, {"frequency_cm-1": 186, "symmetry": "B1g", "allowed_in": "Raman", "gruneisen_parameter": 1.04, "slope_cm-1_per_GPa": 1.1, "kinetic_energy_and_motion": "In 96%"}, {"frequency_cm-1": 195, "symmetry": "B2g", "allowed_in": "Raman", "gruneisen_parameter": 1.62, "slope_cm-1_per_GPa": 1.7, "kinetic_energy_and_motion": "In 95%"}, {"frequency_cm-1": 213, "symmetry": "Au", "allowed_in": "neither Raman nor infrared", "gruneisen_parameter": 1.25, "slope_cm-1_per_GPa": 1.4, "kinetic_energy_and_motion": "In 99%"}, {"frequency_cm-1": 220, "symmetry": "Ag", "allowed_in": "Raman", "gruneisen_parameter": 1.16, "slope_cm-1_per_GPa": 1.4, "kinetic_energy_and_motion": "In 97%"}, {"frequency_cm-1": 258, "symmetry": "B2g", "allowed_in": "Raman", "gruneisen_parameter": 1.58, "slope_cm-1_per_GPa": 2.2, "kinetic_energy_and_motion": "In 80%, O 20%"}, {"frequency_cm-1": 259, "symmetry": "B2u", "allowed_in": "infrared", "gruneisen_parameter": 1.61, "slope_cm-1_per_GPa": 2.3, "kinetic_energy_and_motion": "In 90%"}, {"frequency_cm-1": 268, "symmetry": "B3u", "allowed_in": "infrared", "gruneisen_parameter": 1.52, "slope_cm-1_per_GPa": 2.2, "kinetic_energy_and_motion": "O 83%, In 17%"}, {"frequency_cm-1": 278, "symmetry": "B3g", "allowed_in": "Raman", "gruneisen_parameter": 0.78, "slope_cm-1_per_GPa": 1.2, "kinetic_energy_and_motion": "O 100%"}, {"frequency_cm-1": 279, "symmetry": "Ag", "allowed_in": "Raman", "gruneisen_parameter": 1.54, "slope_cm-1_per_GPa": 2.3, "kinetic_energy_and_motion": "O 96%"}, {"frequency_cm-1": 280, "symmetry": "B1u", "allowed_in": "infrared", "gruneisen_parameter": 1.81, "slope_cm-1_per_GPa": 2.8, "kinetic_energy_and_motion": "O 92%"}, {"frequency_cm-1": 303, "symmetry": "B2g", "allowed_in": "Raman", "gruneisen_parameter": 1.76, "slope_cm-1_per_GPa": 2.9, "kinetic_energy_and_motion": "O 79%, In 21%"}, {"frequency_cm-1": 316, "symmetry": "B2u", "allowed_in": "infrared", "gruneisen_parameter": 1.28, "slope_cm-1_per_GPa": 2.2, "kinetic_energy_and_motion": "O 80%, In 20%"}, {"frequency_cm-1": 320, "symmetry": "B1g", "allowed_in": "Raman", "gruneisen_parameter": 1.4, "slope_cm-1_per_GPa": 2.4, "kinetic_energy_and_motion": "O 93%"}, {"frequency_cm-1": 323, "symmetry": "Au", "allowed_in": "neither Raman nor infrared", "gruneisen_parameter": 1.26, "slope_cm-1_per_GPa": 2.2, "kinetic_energy_and_motion": "O 95%"}, {"frequency_cm-1": 328, "symmetry": "B1u", "allowed_in": "infrared", "gruneisen_parameter": 2.02, "slope_cm-1_per_GPa": 3.6, "kinetic_energy_and_motion": "O 77%, In 23%"}, {"frequency_cm-1": 331, "symmetry": "B3u", "allowed_in": "infrared", "gruneisen_parameter": 1.9, "slope_cm-1_per_GPa": 3.4, "kinetic_energy_and_motion": "O 99%"}, {"frequency_cm-1": 356, "symmetry": "B1g", "allowed_in": "Raman", "gruneisen_parameter": 0.99, "slope_cm-1_per_GPa": 1.9, "kinetic_energy_and_motion": "O 99%"}, {"frequency_cm-1": 364, "symmetry": "Ag", "allowed_in": "Raman", "gruneisen_parameter": 2.15, "slope_cm-1_per_GPa": 4.3, "kinetic_energy_and_motion": "O 97%; stretches In–O"}, {"frequency_cm-1": 372, "symmetry": "B3g", "allowed_in": "Raman", "gruneisen_parameter": 1.23, "slope_cm-1_per_GPa": 2.5, "kinetic_energy_and_motion": "O 97%"}, {"frequency_cm-1": 394, "symmetry": "B2g", "allowed_in": "Raman", "gruneisen_parameter": 1.58, "slope_cm-1_per_GPa": 3.4, "kinetic_energy_and_motion": "O 99%; stretches In–O"}, {"frequency_cm-1": 395, "symmetry": "B3u", "allowed_in": "infrared", "gruneisen_parameter": 2.41, "slope_cm-1_per_GPa": 5.2, "kinetic_energy_and_motion": "O 92%; stretches In–O"}, {"frequency_cm-1": 410, "symmetry": "B1u", "allowed_in": "infrared", "gruneisen_parameter": 2.12, "slope_cm-1_per_GPa": 4.7, "kinetic_energy_and_motion": "O 99%; stretches In–O"}, {"frequency_cm-1": 418, "symmetry": "B1g", "allowed_in": "Raman", "gruneisen_parameter": 2.14, "slope_cm-1_per_GPa": 4.9, "kinetic_energy_and_motion": "O 96%; stretches In–O"}, {"frequency_cm-1": 428, "symmetry": "B2u", "allowed_in": "infrared", "gruneisen_parameter": 2.03, "slope_cm-1_per_GPa": 4.7, "kinetic_energy_and_motion": "O 92%; stretches In–O"}, {"frequency_cm-1": 430, "symmetry": "B1u", "allowed_in": "infrared", "gruneisen_parameter": 1.92, "slope_cm-1_per_GPa": 4.5, "kinetic_energy_and_motion": "O 94%; stretches In–O"}, {"frequency_cm-1": 436, "symmetry": "Au", "allowed_in": "neither Raman nor infrared", "gruneisen_parameter": 1.96, "slope_cm-1_per_GPa": 4.7, "kinetic_energy_and_motion": "O 91%; stretches In–O"}, {"frequency_cm-1": 450, "symmetry": "B3g", "allowed_in": "Raman", "gruneisen_parameter": 2.16, "slope_cm-1_per_GPa": 5.3, "kinetic_energy_and_motion": "O 96%; stretches In–O"}, {"frequency_cm-1": 479, "symmetry": "B2u", "allowed_in": "infrared", "gruneisen_parameter": 1.55, "slope_cm-1_per_GPa": 4.0, "kinetic_energy_and_motion": "O 98%; stretches In–O"}, {"frequency_cm-1": 485, "symmetry": "B3u", "allowed_in": "infrared", "gruneisen_parameter": 1.72, "slope_cm-1_per_GPa": 4.5, "kinetic_energy_and_motion": "O 97%; stretches In–O"}, {"frequency_cm-1": 492, "symmetry": "Au", "allowed_in": "neither Raman nor infrared", "gruneisen_parameter": 1.95, "slope_cm-1_per_GPa": 5.2, "kinetic_energy_and_motion": "O 97%; stretches In–O"}, {"frequency_cm-1": 504, "symmetry": "Ag", "allowed_in": "Raman", "gruneisen_parameter": 1.67, "slope_cm-1_per_GPa": 4.6, "kinetic_energy_and_motion": "O 97%; stretches In–O"}, {"frequency_cm-1": 509, "symmetry": "B3u", "allowed_in": "infrared", "gruneisen_parameter": 1.52, "slope_cm-1_per_GPa": 4.2, "kinetic_energy_and_motion": "O 98%; stretches In–O"}, {"frequency_cm-1": 513, "symmetry": "B3g", "allowed_in": "Raman", "gruneisen_parameter": 1.66, "slope_cm-1_per_GPa": 4.7, "kinetic_energy_and_motion": "O 98%; stretches In–O"}, {"frequency_cm-1": 524, "symmetry": "Ag", "allowed_in": "Raman", "gruneisen_parameter": 1.75, "slope_cm-1_per_GPa": 5.0, "kinetic_energy_and_motion": "O 98%; stretches In–O"}, {"frequency_cm-1": 534, "symmetry": "B2g", "allowed_in": "Raman", "gruneisen_parameter": 1.53, "slope_cm-1_per_GPa": 4.5, "kinetic_energy_and_motion": "O 98%; stretches In–O"}, {"frequency_cm-1": 540, "symmetry": "B1g", "allowed_in": "Raman", "gruneisen_parameter": 1.59, "slope_cm-1_per_GPa": 4.7, "kinetic_energy_and_motion": "O 98%; stretches In–O"}, {"frequency_cm-1": 545, "symmetry": "B1u", "allowed_in": "infrared", "gruneisen_parameter": 1.41, "slope_cm-1_per_GPa": 4.2, "kinetic_energy_and_motion": "O 94%; stretches In–O"}, {"frequency_cm-1": 566, "symmetry": "B2u", "allowed_in": "infrared", "gruneisen_parameter": 1.52, "slope_cm-1_per_GPa": 4.7, "kinetic_energy_and_motion": "O 100%; stretches In–O"}, {"frequency_cm-1": 575, "symmetry": "Au", "allowed_in": "neither Raman nor infrared", "gruneisen_parameter": 1.35, "slope_cm-1_per_GPa": 4.2, "kinetic_energy_and_motion": "O 100%; stretches In–O"}, {"frequency_cm-1": 578, "symmetry": "B2g", "allowed_in": "Raman", "gruneisen_parameter": 1.48, "slope_cm-1_per_GPa": 4.7, "kinetic_energy_and_motion": "O 95%; stretches In–O"}, {"frequency_cm-1": 618, "symmetry": "B3g", "allowed_in": "Raman", "gruneisen_parameter": 1.4, "slope_cm-1_per_GPa": 4.7, "kinetic_energy_and_motion": "O 98%; stretches In–O"}, {"frequency_cm-1": 618, "symmetry": "B1g", "allowed_in": "Raman", "gruneisen_parameter": 1.41, "slope_cm-1_per_GPa": 4.8, "kinetic_energy_and_motion": "O 98%; stretches In–O"}], "bulk_modulus_GPa": 183, "percent_change_of_axes_for_1_percent_of_volume": {"a": 0.37, "b": 0.3, "c": 0.33}}, "measured": ["Measured on In2O3 (cubic, Ia-3): bulk modulus 194.24 GPa.", "Measured on In2O3 (cubic, Ia-3): bulk modulus 178.9 GPa."], "ground_state": {"method": "r²SCAN", "program": "dft", "energy_above_hull_meV_per_atom": 39, "magnetic_order": "none"}, "notes_on_the_results": {"notes": ["A separate calculation of its harmonic spectrum, by frozen waves, found no imaginary mode at its own wavevectors.", "The remaining notes are on the crystal's structure and ground state.", "The crystal lies 39 meV per atom above another structure of this formula, a measured one (COD 2310009) in space group Ia-3."]}, "run_times": {"this_property": ["r²SCAN relaxation in a fixed cell, 6 runs (20 atoms, 150 k-points): from 8 s (1 step) to 21 s (4 steps) on 16 vCPUs (AMD EPYC), summing to 78 s.", "r²SCAN DFPT Γ-point phonons with their ground state, 3 runs (20 atoms, 72 k-points): 40 to 43 s each on 16 vCPUs, summing to 2.1 min.", "Together these used 54 vCPU-minutes."]}}